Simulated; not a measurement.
{"material": "amorphous SiO₂/largely crystalline HfO₂ with an oxide layer of 75% Sr and 25% La", "family": "dipole layers between amorphous silica and largely crystalline hafnia", "design": {"dopant": "La", "codopant": "Sr", "share": 75}, "added_cations_1e14_per_cm2": {"La": 1.81, "Sr": 5.44}, "method": "Learned potentials made this structure. NEP89 quenched the two films, and PET-MAD relaxed them, and then, with every mass set to 25 u, melted the middle of the stack at 5000 K, held it at 3200 K for 4.5 ps, cooled it to 1400 K in 9 ps and then to 100 K, and relaxed it. r²SCAN at 500 eV (PAW, Γ point, dipole correction) then relaxed it for up to 12 steps, towards 0.12 eV/Å. Atoms tagged 0 stayed where the potentials put them, and those tagged 2 moved as one body. The undoped stacks' and crystalline oxides' values were calculated beforehand in the DFT code, with the same PAW files. A threshold shift is the vacuum step of a blank, which is the same stack with a layer of HfO₂, less this stack's.", "check_against_measurements": "This method missed its check: for six elements, differences between mean shifts were 0.32 V off, where 0.25 was allowed and predicting no change gives 0.44. That supports a large change's direction, and not its size. The other quantities are unchecked. Measured with Sr alone, in other stacks: the most negative of five caps of unknown dose (Kirsch et al., Applied Physics Letters, 2008), whose shifts were 0.25 to 0.6 V in size (Sivasubramani et al., VLSI Symposium 2007).", "limits": "There is no silicon channel, gate metal or fixed charge, and the layer was put at the interface by hand. The potentials have no explicit long-range electrostatics. PET-MAD's energies favour large dipoles more than r²SCAN's do, so it probably exaggerates differences between layers. The slab's free faces can set its gap. The melt's height is fixed by an assumed volume for each oxide, which the added thickness mostly repeats.", "note": "This is one small glass. Its step scatters from glass to glass by 0.6 to 1.2 V, depending on the layer, so only the mean of many is a prediction. A state's shares are as the DFT code divides it among the atoms, and another division would give other shares.", "zero_of_the_shifts": "The blank only adds HfO₂ to HfO₂, which should shift nothing, yet its vacuum step lies 0.26 ± 0.05 V from that of the stack with no layer, for an unknown cause. So the zero of these shifts is unsure by about that much, and those from the blank were mostly more negative than the measured ones.", "threshold_shift_of_all_cells_V": {"mean": -1.017, "standard_error": 0.077, "cells": 128, "mean_from_the_stack_with_no_layer": -0.752}, "r2SCAN": {"vacuum_step_hafnia_less_silica_eV": -0.382, "slab_gap_eV": 4.098, "highest_filled_state_shares": {"O": 0.95, "Si": 0.0, "Hf": 0.05, "Sr": 0.0, "La": 0.0}, "lowest_empty_state_shares": {"O": 0.54, "Si": 0.01, "Hf": 0.39, "Sr": 0.04, "La": 0.02}, "threshold_shift_V": -1.546, "largest_force_left_eV_per_angstrom": 0.167, "dopants": {"La": {"effective_coordination_number": 5.33, "oxygen_bond_angstrom": 2.417, "share_of_its_oxygens_on_Si": 0.36, "share_of_its_oxygens_on_Hf": 0.55}, "Sr": {"effective_coordination_number": 5.75, "oxygen_bond_angstrom": 2.545, "share_of_its_oxygens_on_Si": 0.28, "share_of_its_oxygens_on_Hf": 0.72}}, "Si_O_Si_bridges": 45, "oxygens_on_one_Si": 6, "O_O_bonds": 0}, "structure_from_the_learned_potentials": {"cell_angstrom": [10.5, 10.5, 29.0], "elements": "O O O O Si O O Si Si Si O O Si O O O O Si Si O O O O O Si Si O Si O O O O O Si Si Si O Si Si Si Si O O O O O O Si O O O O O O O O O O Si Si Si O O Si O O Si O O O Si O O O O O Hf O O Hf O O O O Hf O O O O O O O Hf O Hf O Hf O O Hf O O Hf Hf Hf Hf O Hf Hf O O Hf O O Hf O O O O O O Hf Hf O Hf O O O O O Hf Hf Hf O O Hf O Hf O O Hf O O O O O Sr O Sr La O Sr O Sr La Sr O Sr O O O", "tags": "10110100000110001001000101100101011111111000110110010101111011101001000121111222212212211111221112221112111221121212212121112112121222221221122211111111111111111", "positions_angstrom": [[2.616, 6.831, 10.125], [8.428, 9.501, 7.311], [1.135, 2.489, 9.588], [0.994, 6.225, 12.751], [6.46, 1.243, 5.835], [4.501, 3.378, 12.551], [7.334, 5.438, 5.552], [0.918, 10.482, 6.349], [5.293, 10.36, 8.079], [8.407, 6.592, 6.01], [3.147, 2.494, 5.918], [9.154, 5.06, 12.237], [6.584, 7.913, 10.774], [2.041, 4.934, 5.888], [6.105, 4.55, 7.801], [6.341, 0.931, 7.427], [5.176, 10.439, 9.691], [0.314, 2.493, 8.162], [7.405, 8.448, 8.007], [2.047, 9.864, 10.005], [0.814, 1.424, 7.071], [8.409, 8.034, 5.18], [5.873, 8.886, 7.618], [4.633, 5.211, 10.023], [0.693, 5.272, 6.756], [6.264, 0.226, 10.847], [6.048, 1.458, 11.87], [3.574, 0.929, 5.963], [9.287, 2.164, 8.555], [5.18, 2.833, 9.809], [3.861, 0.274, 7.439], [1.618, 8.855, 12.438], [2.281, 0.068, 5.451], [0.727, 9.415, 9.164], [1.098, 7.699, 13.519], [0.218, 5.121, 11.899], [4.165, 6.652, 12.351], [1.149, 6.583, 9.528], [9.031, 1.144, 9.781], [7.545, 5.158, 12.298], [2.216, 10.131, 11.605], [7.872, 6.982, 7.502], [10.147, 10.115, 5.4], [5.003, 0.852, 5.165], [6.537, 9.313, 11.707], [0.292, 7.947, 9.661], [0.218, 3.897, 7.42], [5.566, 3.0, 11.416], [3.609, 0.037, 12.224], [9.927, 5.966, 5.985], [1.153, 6.205, 7.983], [5.134, 7.661, 10.176], [7.592, 0.254, 5.174], [10.165, 8.129, 14.077], [3.555, 4.084, 7.928], [7.566, 0.604, 9.98], [2.121, 7.574, 14.757], [6.856, 4.012, 11.4], [0.577, 2.293, 11.113], [6.264, 4.364, 6.17], [4.075, 6.549, 10.768], [10.038, 10.403, 9.612], [0.376, 5.407, 10.32], [4.898, 4.13, 8.842], [9.493, 1.987, 11.102], [6.743, 2.852, 5.72], [3.355, 4.049, 6.303], [0.871, 3.59, 12.082], [0.94, 9.397, 7.553], [4.732, 4.597, 5.614], [8.635, 9.6, 5.702], [7.597, 8.338, 9.605], [4.621, 9.611, 22.02], [3.194, 2.937, 17.826], [2.959, 7.831, 19.917], [3.352, 4.385, 20.187], [8.679, 6.235, 19.175], [7.39, 0.864, 23.78], [2.092, 9.609, 21.814], [0.85, 2.611, 23.402], [7.39, 7.867, 23.791], [5.553, 8.16, 18.573], [7.39, 4.36, 23.786], [4.947, 4.365, 23.828], [2.915, 0.969, 16.924], [4.947, 7.859, 23.831], [4.626, 2.613, 22.015], [6.359, 2.526, 19.132], [8.662, 0.774, 20.103], [9.322, 2.599, 17.861], [1.006, 3.986, 19.221], [0.104, 6.304, 18.753], [6.095, 2.612, 23.408], [9.869, 9.61, 22.023], [7.833, 5.016, 15.892], [6.006, 3.777, 16.01], [2.321, 2.635, 19.704], [4.948, 0.864, 23.831], [7.341, 6.12, 21.831], [6.094, 9.611, 23.412], [8.483, 7.766, 17.742], [4.96, 1.302, 17.12], [9.823, 1.364, 16.431], [0.845, 6.112, 23.404], [8.271, 2.671, 19.505], [2.064, 9.748, 19.659], [0.384, 9.024, 19.229], [3.507, 7.861, 22.299], [6.09, 6.112, 23.412], [7.546, 5.105, 17.894], [1.304, 1.049, 11.873], [8.754, 7.863, 22.313], [9.825, 10.002, 16.996], [7.34, 9.613, 21.827], [3.836, 7.705, 17.829], [4.624, 6.113, 22.012], [10.202, 4.365, 23.833], [3.467, 0.581, 15.066], [2.143, 7.864, 23.778], [2.766, 4.005, 15.018], [9.87, 6.115, 22.019], [1.844, 5.822, 19.687], [8.963, 9.504, 18.862], [3.489, 0.819, 20.209], [3.51, 4.362, 22.296], [8.552, 1.881, 15.126], [1.522, 1.042, 18.639], [2.097, 2.614, 21.814], [7.273, 10.081, 17.9], [2.144, 4.358, 23.771], [5.218, 3.138, 17.676], [3.512, 0.862, 22.297], [8.758, 4.364, 22.311], [10.203, 0.863, 23.831], [9.873, 2.615, 22.019], [0.849, 9.609, 23.404], [8.547, 7.955, 20.22], [8.76, 0.863, 22.308], [2.143, 0.859, 23.768], [8.784, 4.434, 20.226], [6.68, 8.418, 16.8], [2.094, 6.118, 21.818], [10.201, 7.86, 23.835], [7.346, 2.617, 21.825], [7.203, 6.722, 11.71], [6.495, 9.485, 15.1], [7.937, 8.23, 13.687], [7.402, 6.893, 15.613], [5.858, 10.442, 19.768], [2.712, 2.236, 13.657], [7.077, 5.06, 13.812], [6.306, 1.353, 14.917], [9.791, 5.164, 15.852], [4.552, 5.404, 14.356], [1.245, 4.295, 16.652], [0.129, 7.741, 16.491], [4.77, 7.556, 16.12], [4.089, 8.901, 14.044], [1.233, 1.862, 15.95], [2.942, 9.524, 17.717], [2.718, 6.008, 17.868]]}, "structure_after_r2SCAN": {"cell_angstrom": [10.5, 10.5, 29.0], "elements": "O O O O Si O O Si Si Si O O Si O O O O Si Si O O O O O Si Si O Si O O O O O Si Si Si O Si Si Si Si O O O O O O Si O O O O O O O O O O Si Si Si O O Si O O Si O O O Si O O O O O Hf O O Hf O O O O Hf O O O O O O O Hf O Hf O Hf O O Hf O O Hf Hf Hf Hf O Hf Hf O O Hf O O Hf O O O O O O Hf Hf O Hf O O O O O Hf Hf Hf O O Hf O Hf O O Hf O O O O O Sr O Sr La O Sr O Sr La Sr O Sr O O O", "tags": "10110100000110001001000101100101011111111000110110010101111011101001000121111222212212211111221112221112111221121212212121112112121222221221122211111111111111111", "positions_angstrom": [[2.678, 6.884, 10.044], [8.428, 9.501, 7.311], [1.134, 2.49, 9.584], [1.14, 6.208, 12.702], [6.46, 1.243, 5.835], [4.581, 3.49, 12.507], [7.334, 5.438, 5.552], [0.918, 10.482, 6.349], [5.293, 10.36, 8.079], [8.407, 6.592, 6.01], [3.147, 2.494, 5.918], [9.221, 5.122, 12.262], [6.647, 7.968, 10.802], [2.041, 4.934, 5.888], [6.105, 4.55, 7.801], [6.341, 0.931, 7.427], [5.172, 10.479, 9.682], [0.314, 2.493, 8.162], [7.405, 8.448, 8.007], [2.081, 9.915, 9.929], [0.814, 1.424, 7.071], [8.409, 8.034, 5.18], [5.873, 8.886, 7.618], [4.642, 5.232, 9.996], [0.693, 5.272, 6.756], [6.246, 0.291, 10.842], [6.117, 1.543, 11.861], [3.574, 0.929, 5.963], [9.287, 2.164, 8.555], [5.233, 2.864, 9.814], [3.861, 0.274, 7.439], [1.747, 8.852, 12.328], [2.281, 0.068, 5.451], [0.737, 9.423, 9.162], [1.306, 7.692, 13.439], [0.279, 5.136, 11.897], [4.214, 6.741, 12.28], [1.19, 6.598, 9.523], [9.031, 1.139, 9.774], [7.609, 5.272, 12.305], [2.295, 10.155, 11.524], [7.872, 6.982, 7.502], [10.147, 10.115, 5.4], [5.003, 0.852, 5.165], [6.539, 9.386, 11.701], [0.328, 7.956, 9.679], [0.218, 3.897, 7.42], [5.663, 3.096, 11.404], [3.696, 0.091, 12.104], [9.927, 5.966, 5.985], [1.153, 6.205, 7.983], [5.23, 7.679, 10.129], [7.592, 0.254, 5.174], [10.407, 8.133, 14.052], [3.555, 4.084, 7.928], [7.559, 0.625, 9.966], [2.408, 7.559, 14.604], [6.941, 4.119, 11.367], [0.585, 2.28, 11.112], [6.264, 4.364, 6.17], [4.131, 6.604, 10.706], [10.032, 10.39, 9.61], [0.442, 5.41, 10.316], [4.898, 4.13, 8.842], [9.506, 1.955, 11.108], [6.743, 2.852, 5.72], [3.355, 4.049, 6.303], [0.876, 3.58, 12.069], [0.94, 9.397, 7.553], [4.732, 4.597, 5.614], [8.635, 9.6, 5.702], [7.643, 8.383, 9.603], [4.806, 9.686, 21.783], [3.334, 3.012, 17.601], [3.187, 7.881, 19.715], [3.51, 4.458, 19.917], [8.67, 6.304, 19.058], [7.575, 0.94, 23.543], [2.277, 9.684, 21.577], [1.035, 2.686, 23.165], [7.574, 7.942, 23.555], [5.722, 8.348, 18.385], [7.574, 4.435, 23.549], [5.131, 4.44, 23.592], [3.151, 1.024, 16.761], [5.131, 7.934, 23.594], [4.81, 2.688, 21.778], [6.711, 2.598, 18.886], [8.954, 0.83, 19.851], [9.377, 2.555, 17.324], [1.102, 3.974, 19.05], [0.123, 6.282, 18.654], [6.28, 2.687, 23.172], [10.053, 9.686, 21.786], [7.836, 5.334, 15.74], [6.146, 3.813, 15.925], [2.504, 2.684, 19.492], [5.132, 0.939, 23.594], [7.526, 6.195, 21.594], [6.278, 9.686, 23.175], [8.66, 7.804, 17.589], [5.152, 1.395, 17.136], [10.005, 1.104, 16.087], [1.029, 6.187, 23.168], [8.621, 2.677, 19.157], [2.274, 9.789, 19.443], [0.618, 8.968, 19.12], [3.691, 7.936, 22.063], [6.274, 6.187, 23.175], [7.369, 5.413, 17.73], [1.342, 1.036, 11.84], [8.938, 7.938, 22.076], [10.225, 9.89, 16.875], [7.524, 9.688, 21.59], [4.018, 7.742, 17.67], [4.808, 6.189, 21.775], [10.387, 4.44, 23.596], [3.823, 0.75, 14.928], [2.328, 7.94, 23.541], [2.702, 4.045, 14.87], [10.054, 6.19, 21.782], [1.912, 5.878, 19.468], [9.218, 9.51, 18.678], [3.686, 0.906, 19.974], [3.694, 4.438, 22.06], [8.832, 0.881, 14.594], [1.692, 1.078, 18.445], [2.281, 2.689, 21.577], [7.597, 10.185, 17.618], [2.328, 4.434, 23.534], [5.396, 3.291, 17.62], [3.696, 0.937, 22.06], [8.942, 4.439, 22.075], [10.388, 0.938, 23.594], [10.057, 2.69, 21.782], [1.033, 9.684, 23.167], [8.693, 8.047, 20.028], [8.945, 0.938, 22.072], [2.328, 0.935, 23.531], [8.916, 4.452, 19.95], [6.862, 8.488, 16.621], [2.278, 6.193, 21.581], [10.385, 7.935, 23.599], [7.53, 2.692, 21.588], [7.285, 6.82, 11.753], [6.451, 9.598, 15.013], [8.375, 9.099, 13.641], [7.749, 7.218, 15.275], [6.088, 10.588, 19.49], [2.817, 2.268, 13.531], [7.079, 5.062, 13.789], [6.452, 1.439, 14.93], [9.768, 5.15, 15.753], [4.46, 5.504, 14.293], [1.199, 4.164, 16.521], [0.343, 7.599, 16.4], [5.021, 7.42, 16.015], [4.329, 8.962, 13.899], [1.384, 1.741, 15.691], [3.157, 9.56, 17.482], [2.695, 6.143, 17.643]]}, "run_times": ["melt and quench of 2 cells with the learned potential PET-MAD, 64 runs (161 atoms): 2,054 to 5,359 s each on 4 vCPUs (AMD EPYC, Intel Xeon).", "r²SCAN relaxation, 128 runs (161 atoms): 134 to 1,491 s each on 16 vCPUs (AMD EPYC, Intel Xeon).", "HSE06 single point, 4 runs (161 atoms): 350 to 534 s each on 16 vCPUs (AMD EPYC)."]}